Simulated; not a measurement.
{"formula": "Li2ZrO3", "space_group": "C2/c", "property": "relaxed structure and ground state", "method": {"name": "rVV10", "program": "VASP 6.6.1", "in_general": "The crystal is relaxed with density functional theory in VASP, a plane-wave PAW code, using rVV10, a nonlocal van der Waals functional, with spin. DFT starts from a learned potential's guess (PET-MAD or PET-OMat) where that lies near the starting structure, and from the starting structure too where the guess goes far. A few collinear magnetic orders are tried wherever a moment survives, and the relaxation keeps the starting symmetry unless such an order lowers it. All this is at 0 K, for perfectly ordered crystals, without zero-point energy, spin–orbit coupling or a Hubbard U. VASP gives the energies, forces and stresses, and our own optimiser moves the atoms and the cell, with the stress corrected for the finite cutoff."}, "values": {"volume_Å3_per_atom": 10.39, "density_g_per_cm3": 4.08, "formation_energy_eV_per_atom": -2.924, "band_gap_eV": 3.85, "least_direct_gap_eV": 3.85, "magnetic_order": "none"}, "structure": {"cell": {"a": 5.422, "b": 9.109, "c": 5.451, "beta": 112.14}, "sites": [["Li", "4e", 0, 0.2399, 0.25], ["Li", "4e", 0, 0.9255, 0.25], ["Zr", "4e", 0, 0.5914, 0.25], ["O", "4c", 0.25, 0.25, 0], ["O", "8f", 0.2322, 0.424, 0.5136]], "relaxed_in": "rVV10", "starting_structure": "a calculated one from the Materials Project", "before_relaxation": {"space_group": "C2/c", "cell": {"a": 5.349, "b": 9.029, "c": 5.385, "beta": 111.78}, "sites": [["Li", "4e", 0, 0.2403, 0.25], ["Li", "4e", 0, 0.9242, 0.25], ["Zr", "4e", 0, 0.5913, 0.25], ["O", "4c", 0.25, 0.25, 0], ["O", "8f", 0.2321, 0.4241, 0.5117]]}}, "notes_on_the_results": {"notes": ["Relaxed Li₂ZrO₃: space group C2/c, 12 atoms in the primitive cell, 10.39 Å³ per atom, 4.08 g/cm³", "Neighbours: Li1 has 6 O (2 at 2.14 and 4 at 2.26 Å) [LiO₆ octahedron, angles 84 to 95°]. Li2 has 6 O (2 at 2.06, 2 at 2.20 and 2 at 2.40 Å) [LiO₆ octahedron, uneven bonds, angles 86 to 96°]. Zr has 6 O (2 at 2.10, 2 at 2.12 and 2 at 2.15 Å) [ZrO₆ octahedron, angles 83 to 93°]. O1 has 2 Zr at 2.10 Å and 4 Li (2 at 2.20 and 2 at 2.26 Å). O2 has 4 Li at 2.06 to 2.40 Å and 2 Zr at 2.12 and 2.15 Å. The shortest Li–Li distance is 2.86 Å, Li–Zr 3.03 Å and Zr–Zr 3.19 Å.", "Formation energy: −2.924 eV per atom, from bcc Li (space group Im-3m), hcp Zr (space group P6_3/mmc) and O₂ molecules.", "Magnetism: no moments survive from a start with parallel spins.", "Band gap (rVV10): 3.85 eV, direct, at the zone-boundary point k = (0, 1, 0). The valence bands are as high at Γ, to within 0.01 eV. Here k is in the reciprocal axes of the conventional cell."]}, "run_times": {"this_calculation": ["VASP, rVV10 single point, 2 runs (12 atoms): 39 s (32 k-points, spin-polarised, light settings) and 82 s (180 k-points) on 16 vCPUs (AMD EPYC).", "The learned potential PET-OMat, finite-difference Hessian to precondition DFT's relaxation, 2 runs (12 atoms): 9 to 11 s each on 4 vCPUs (AMD EPYC).", "VASP, rVV10 relaxation, 2 runs (12 atoms, 3 steps): 74 s (32 k-points) and 3.0 min (180 k-points) on 16 vCPUs (Intel Xeon).", "VASP, rVV10 single point with band energies (12 atoms, 84 k-points, bands at 160 k-points): 1.9 min on 16 vCPUs (AMD EPYC).", "Together these used 2.2 vCPU-hours."]}}